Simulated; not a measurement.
{"formula": "Ca3FeAlHf2SiO12", "space_group": "I-42d", "property": "effective masses", "method": {"name": "r²SCAN+U without spin–orbit coupling or phonons, as the bare bands' conductivity masses, averaged over each edge's carriers at 300 K", "program": "The DFT code and BoltzTraP2 26.3.1"}, "notes": ["A carrier's mass is the harmonic mean over directions.", "The distance to the next band is the least at one k-point, among the states within 0.1 eV of the edge.", "The moments are held in their order, which a real crystal may have lost at 300 K. Another order, even of nearly the same energy, can halve or double a heavy mass.", "Values are capped at 50 mₑ. A heavier mass is only rough, and the interpolation's noise can make it far too light.", "These masses can depend strongly on the U, and with the same U two codes differed by a quarter in one of our tests. Real carriers in such a crystal may hop as small polarons, which are left out.", "Coordinates of k are in the reciprocal axes of the conventional cell.", "The remaining notes are on the crystal's structure and ground state.", "In our tests on oxides, the gap in r²SCAN with a U missed measured ones by 0.5 eV on average, and was about as often too wide as too narrow.", "r²SCAN+U can choose the wrong magnetic order, or give one to a crystal that really has none."], "caution": "Some of these results are doubtful; see the notes after them.", "structure": {"cell": {"a": 12.568, "c": 12.394}, "sites": [["Ca", "8c", 0, 0, 0.2501], ["Ca", "8d", 0.1231, 0.25, 0.125], ["Ca", "8d", 0.6265, 0.25, 0.125], ["Fe", "8d", 0.3743, 0.25, 0.125], ["Al", "8d", 0.8745, 0.25, 0.125], ["Hf", "16e", -0.0004, 0.248, 0.8752], ["Si", "4a", 0, 0, 0], ["Si", "4b", 0, 0, 0.5], ["O", "16e", 0.0265, 0.1896, 0.7216], ["O", "16e", 0.0341, 0.6984, 0.0285], ["O", "16e", 0.0417, 0.0947, 0.4191], ["O", "16e", 0.0469, 0.5912, 0.3317], ["O", "16e", 0.1525, 0.7255, 0.8201], ["O", "16e", 0.1526, 0.2164, 0.9226]], "relaxed_in": "r²SCAN+U (U = 2.5 eV on Fe)", "starting_structure": "a calculated one from the Materials Project"}, "values": {"electron_mass_mₑ": "over 50", "electron_masses_by_direction_mₑ": {"in the ab plane": "over 50", "along c": "over 50"}, "electron_density_of_states_mass_mₑ": 20, "effective_density_of_conduction_states_at_300_K_per_cm3": 2.3e+21, "conduction_bottom_at": "Γ", "distance_to_the_next_conduction_band_of_its_spin_eV": 0.0, "hole_mass_mₑ": 8.0, "hole_masses_by_direction_mₑ": {"in the ab plane": "over 50", "along c": 3.0}, "hole_density_of_states_mass_mₑ": 6.6, "effective_density_of_valence_states_at_300_K_per_cm3": 4.2e+20, "valence_top_at": "zone-boundary point k = (1, 0, 0)", "distance_to_the_next_valence_band_of_its_spin_eV": 0.01}, "ground_state": {"method": "r²SCAN+U", "program": "dft", "energy_above_hull_meV_per_atom": 0, "magnetic_order": "antiferromagnetic"}, "notes_on_the_results": {"notes": ["The conduction band comes within 0.02 eV of its bottom at the zone-boundary point k = (1, 0, 0) too.", "Electrons, whose edge lies at Γ: 1400 mₑ in the ab plane and 51 along c, with a harmonic mean of 140. Their band comes within 0.02 eV of that edge at the zone-boundary point k = (1, 0, 0), where the gap counts as direct. Their density-of-states mass, with all bands and valleys, is 20.3 mₑ. At the edge's own wavevector, the next band of its spin lies 0.04 eV higher. Among the states within 0.1 eV of the edge, that vertical distance falls to zero.", "Holes, whose edge lies at the zone-boundary point k = (1, 0, 0): 52 mₑ in the ab plane and 2.96 along c, with a harmonic mean of 7.98. Their density-of-states mass, with all bands and valleys, is 6.58 mₑ. At the edge's own wavevector, the next band of its spin lies 0.16 eV lower. Among the states within 0.1 eV of the edge, that vertical distance falls to about 0.01 eV."], "on_the_method": {"known_error": "We have no test on magnets or on bands as narrow as its electrons' and holes', whose masses depend strongly on the functional and the U, and whose real carriers often hop as small polarons."}}, "run_times": {"this_property": ["r²SCAN+U single point with band energies, 8 runs (80 atoms, 45 k-points, spin-polarised): from 48 s (bands at 1 k-point) to 27 min (bands at 160 k-points) on 16 vCPUs, summing to 1.7 h.", "BoltzTraP2, band interpolation and Boltzmann transport (80 atoms, 28 bands, 165 irreducible k-points): 8 s on 4 vCPUs (Intel Xeon).", "Together these used 28 vCPU-hours."]}}